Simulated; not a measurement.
{"formula": "Rb4MnSbCl12", "space_group": "P4/mmm", "property": "magnetic ordering temperature, exchange couplings and magnons", "method": {"name": "r²SCAN+U+rVV10 (U = 1.7 eV on Mn) fit to collinear orders' energies, with a classical Monte Carlo", "program": "The DFT code and UppASD 6.0.2", "known_error": "On oxides and fluorides with a U it was mostly too low, and came within a quarter of the measured ordering temperature for 7 of 9 in our first test but only 1 of 11 in a second, where it gave 0.1 to 2 times the measured one, and it was far too high for a ferromagnetic iodide."}, "notes": ["The couplings are from the energies of collinear orders, with the relaxed crystal held. 10 runs were made, in cells of up to 36 atoms. The k-meshes have 18 to 27 points.", "The Curie–Weiss temperature is much rougher than an ordering temperature, and can have the wrong sign where couplings compete.", "With the same couplings, quantum spins S would have mean-field and Curie–Weiss temperatures (S + 1)/S times as large as these classical ones.", "With a U the couplings and magnons may still be too strong. Classical spins order too low, which can hide that in the temperature.", "The values leave out spin–orbit coupling.", "The remaining notes are on the crystal's structure and ground state.", "In our tests on five chlorides and bromides, the gap in r²SCAN with a U was up to 1.5 eV too narrow.", "r²SCAN+U+rVV10 can choose the wrong magnetic order, or give one to a crystal that really has none."], "caution": "Some of these results are doubtful; see the notes after them.", "structure": {"cell": {"a": 7.124, "c": 9.708}, "sites": [["Rb", "4i", 0, 0.5, 0.2206], ["Mn", "1a", 0, 0, 0], ["Sb", "1d", 0.5, 0.5, 0.5], ["Cl", "2g", 0, 0, 0.2369], ["Cl", "2h", 0.5, 0.5, 0.2553], ["Cl", "4j", 0.2433, 0.2433, 0], ["Cl", "4k", 0.2613, 0.2613, 0.5]], "relaxed_in": "r²SCAN+U+rVV10 (U = 1.7 eV on Mn)", "starting_structure": "a guess, made by putting other elements into another crystal's structure, and relaxing or resizing it with learned potentials"}, "values": {"neel_temperature_K": null}, "ground_state": {"method": "r²SCAN+U+rVV10", "program": "dft", "energy_above_hull_meV_per_atom": 0, "magnetic_order": "antiferromagnetic"}, "notes_on_the_results": {"notes": ["The fit is too poor for any of the figures below to be given as a value. Such a misfit comes from couplings of more than two spins, from orbitals that are filled differently in different orders, or from longer couplings than could be fitted.", "They are fitted to E = −Σ J e·e over pairs of unit vectors, so a positive J favours parallel spins. There are 2 couplings, out to 9.7 Å, which take in those of longer bonds. Of the couplings, 1 is too small to tell from none, and taken as none. The fit misses the energies by 0.57 meV per spin, where those energies span 1.7 meV per spin. The spins are Mn 4.0 μB, by the orders' net moments.", "The chief couplings in meV, each with the first atom's number of such neighbours and how their spins lie: Mn–Mn −0.29 (4 at 7.12 Å, opposed).", "All of one atom's couplings add up to: Mn +1.16 meV. In such a sum each counts as positive where it favours this order. In the model, parallel spins lie 1.2 meV per spin above this order, with the structure held.", "In the model this order is stable against every small turn, so no spiral, canting or other order lies lower.", "In a classical Monte Carlo (UppASD) it orders at 1.9 K, against 4.5 K in mean field. In one direction its order has next to no stiffness, since its layers or chains are hardly coupled or since couplings cancel, and a lone layer or chain of such spins never quite orders. So the Monte Carlo's figure is only an estimate: the temperature at which the order spreads across the finite sample that was simulated, or across one of its layers. Whether and where the real crystal orders would depend on its anisotropy and on quantum fluctuations, which are left out. The Curie–Weiss temperature is −4.5 K for these classical spins.", "Magnons, by UppASD's linear spin-wave theory without anisotropy: their band is 0.58 meV wide, and long waves travel at 0.44 km/s in the fastest direction. The long waves' speed in the slowest direction couldn't be settled.", "The remaining notes are on the crystal's structure and ground state.", "The ground state's band edges weren't searched for again with spin–orbit coupling, so its gap with that may be too wide."]}, "run_times": {"this_property": ["r²SCAN+U+rVV10 single point, 10 runs (36 atoms, spin-polarised): from 11 s (18 k-points) to 32 s (24 k-points) on 16 vCPUs, summing to 3.4 min.", "UppASD, classical Heisenberg Monte Carlo temperature scan with the model's ground state and spin waves (2 spins and 4 couplings per cell, supercells of some thousands of spins): 32 s on 16 vCPUs (AMD EPYC).", "Together these used 63 vCPU-minutes."]}}